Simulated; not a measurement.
{"film": "phosphosilicate glass with one P to eight Si", "gas": "Ar", "method": "Plane-wave PAW DFT in VASP 6.6.1, at Γ, in fixed periodic cells with one neutral molecule or atom of the gas. The learned potential PET-MAD-S 1.6, with D3, proposed the sites and paths, and chose the optimiser's steps. Any structure here was then relaxed on r²SCAN+rVV10's own forces, with a cutoff of 400 eV and VASP's standard PAW datasets for most non-metals. Those settings also gave the vibrations, and leave multiple bonds such as N₂'s about 1% too long. Energies are single points at those structures, with more accurate datasets and a cutoff of 600 eV, in r²SCAN+rVV10, rev-vdW-DF2, PBE0-D3(BJ) and r²SCAN. The last lacks long-range dispersion, and any of them may prefer another site or path than the first's. Spin is assumed to be absent. Energies have no zero-point or thermal term, unless they say so.", "cells": "The film is modelled by 5 periodic cells, with no surface, which were chosen from 12 for a low energy and a wide gap. Each was built from chosen groups, with no dangling bond, by Wooten, Winer and Weaire's bond switching on our own rough springs, at a chosen 2.2 g/cm³, so its chemistry is assumed, and a deposited film has more defects. The learned potential PET-MAD-S 1.6 then relaxed each, with or without a brief anneal, and kept whichever of 50 or more local disturbances lowered it, and r²SCAN+rVV10 relaxed it to zero stress. This case tried 5 of them, with their atoms relaxed again in VASP.", "check_against_measurements": "This case has no verdict of its own. r²SCAN+rVV10's medians, with zero-point energy, were compared with measurements by marks that were set beforehand. Plain, melt-quenched amorphous SiO₂ passes, against silica glass. For He, Ne, H₂, O₂, Ar and N₂ the barriers to diffusion are off by 0.11 eV (14%) on average, and the permeabilities, at 200 to 1,000 °C, by a factor of 5. With Kr too, the permeabilities' activation energies are off by 0.16 eV (19%). Ar's barriers are too high, and O₂'s and N₂'s too low. SiO₂ of ordinary density that was built by bond switching is too open: its permeabilities are about 30 times too high, and their activation energies just miss their mark of 25%. A looser set of four barriers to diffusion, whose real films may differ from these cells, is off by 44%, and misses its mark of 35%. He's in amorphous ZrSiO₄ is within 1%, and water's is too low by under 10% in SiO₂ and by about a quarter in porous SiCOH, but H₂'s in hydrogenated carbon is six times too high. Against membranes that probably have pores or defects, with no mark, the activation energies of He and H₂ in SiC:H are six to eight times too high, and in the most methylated SiCOH, He's is about 20% too high and CO₂'s a third of the measured one. So a deposited film may pass a gas far more easily than these cells do.", "known_errors": "These are of the barrier to permeation in r²SCAN+rVV10, with percentages of the values' mean size. A case's cells scatter by 0.42 eV (37%) on average, as a standard deviation, so a median of five is itself rough. In cells of 22 films, nearly all of light elements, eight k-points or single points in a second code (our DFT code) each moved it by under 0.01 eV (under 1%) on average. Relaxing at the final settings moved it by 0.02 eV (1%), mostly through one cell that fell by a fifth. In the learned potential, eight copies of the cell with one molecule lowered it by 0.04 eV (3%) on average, and by up to 0.12 eV, in the 20 that converged. A harder search from another seed gave the same value, to 0.03 eV, in 24 of 28 cells, a lower one in two, a higher one in one, and no path in one. ", "film_alone": {"atoms_in_a_cell": {"Si": 32, "P": 4, "O": 74}, "density_g_per_cm3": 2.31, "median_gap_at_Γ_eV": {"r²SCAN+rVV10": 5.77, "rev-vdW-DF2": 5.05, "PBE0-D3(BJ)": 7.79, "r²SCAN": 5.9}}, "definitions": "A cell's path is the lowest that was found on which the gas can go on without end, in any one direction, through the periodic film. A window is a narrow place between two voids, and a top is a maximum of the energy along a path. The barrier to permeation is the highest top's energy minus the free gas's, and is negative where the whole path lies below that. The barrier to diffusion is that top's energy minus the cell's lowest site's, for a gas that has come to equilibrium among the sites. The gas has to stay whole, with no new covalent bond, though it may bind to a metal's ion, and H₂O, NH₃, HF and H₂ to any cation. Nothing here includes pinholes, cracks, grain boundaries, pores wider than a cell or transport after a reaction, any of which can carry far more in a real film. The potential searched the windows, dropping any hop in which the gas reacts, and it alone shows that a path joins up. DFT converged those of its tops that could be the highest, and their rivals, and then relaxed to both sides of the highest. A ring is a loop of the film's bonds at that top. The gas is followed in straight lines from the top to the minima on both sides, and may cross the smallest ring well before or after the top, which counts only if that ring is still whole. A larger ring is also named if one was found around the gas at the top. A top's lowest vibration is taken for the one along the path, and is left out. The gas's vibrations are harmonic, with the film held. One whose force constant is negative or under 0.05 eV/Å² is listed as soft, and is raised to that wherever it's used. The film's strain energy is that of its atoms as they stand, with the gas taken away, minus the relaxed film's. Two of the film's atoms count as bonded up to 0.33 Å beyond their covalent radii's sum, but not a metal to a metal, Si or Ge, nor two cations that only share an edge. A bond is listed as broken or made only if their distance also changes by more than 0.5 Å.", "cells_with_a_value": 5, "median_barrier_to_permeation_eV": {"r²SCAN+rVV10": 1.03, "rev-vdW-DF2": 1.2, "PBE0-D3(BJ)": 1.08, "r²SCAN": 1.27}, "methods_with_dispersion_agree_on_that": {"on_the_sign": true, "spread_eV": 0.17, "as_a_percent_of_r²SCAN+rVV10's": 17}, "median_barrier_to_diffusion_eV": {"r²SCAN+rVV10": 1.27, "rev-vdW-DF2": 1.41, "PBE0-D3(BJ)": 1.31, "r²SCAN": 1.32}, "r²SCAN+rVV10's_medians_with_the_gas's_zero-point_energy_eV": {"permeation": 1.06, "diffusion": 1.29}, "rough_permeability": {"about": "By transition-state theory at each cell's highest top alone: (kT/h) × (q_top/q_gas) × exp(−E/kT) × L²/(3V) ÷ RT. E is the barrier to permeation with no zero-point energy, L the path's repeat and V the cell's volume. q_top is the partition function of the gas's vibrations there, less the lowest, and q_gas the free ideal gas's in a unit volume, both from the bottoms of their wells. Every method takes r²SCAN+rVV10's vibrations. For a dilute gas, the flux through a film is this times the difference in pressure, divided by the thickness. It leaves out other paths and tops, tunnelling, the film's own motion and any change in the film on heating. It's therefore uncertain by a power of ten at best, and by many where the barrier is high, the film is cold or the cells differ.", "median_log10_of_mol_per_m_s_Pa": {"25 °C": {"r²SCAN+rVV10": -31.9, "rev-vdW-DF2": -34.7, "PBE0-D3(BJ)": -32.7, "r²SCAN": -35.9}, "200 °C": {"r²SCAN+rVV10": -25.3, "rev-vdW-DF2": -27.1, "PBE0-D3(BJ)": -25.8, "r²SCAN": -27.9}, "400 °C": {"r²SCAN+rVV10": -22.0, "rev-vdW-DF2": -23.2, "PBE0-D3(BJ)": -22.3, "r²SCAN": -23.7}, "900 °C": {"r²SCAN+rVV10": -18.5, "rev-vdW-DF2": -19.3, "PBE0-D3(BJ)": -18.8, "r²SCAN": -19.6}}, "r²SCAN+rVV10's_in_each_cell": {"25 °C": [-36.8, -31.3, -39.4, -31.9, -30.6], "200 °C": [-28.5, -24.9, -30.0, -25.3, -24.5], "400 °C": [-24.2, -21.7, -25.3, -22.0, -21.4], "900 °C": [-19.8, -18.4, -20.5, -18.5, -18.2]}}, "by_cell": {"cell 1": {"search": "The potential tried 74 windows and relaxed 22 hops among 17 sites, in 13,731 force calls. The path repeats after 12.1 Å. DFT was run at 2 of its 4 tops, and at 3 of rival paths.", "highest_top": {"energy_above_the_free_gas_eV": {"r²SCAN+rVV10": 1.32, "rev-vdW-DF2": 1.37, "PBE0-D3(BJ)": 1.47, "r²SCAN": 1.58}, "r²SCAN+rVV10": {"it_is": "a converged saddle", "zero-point_energy_above_the_free_gas's_eV": 0.03, "gas's_wavenumbers_per_cm": [150, 260], "nearest_contacts_Å": "Ar···O 2.58, Ar···O 2.64, Ar···O 2.84, Ar···O 2.84, Ar···O 2.88, Ar···O 2.98", "gas's_Bader_charge": 0.0, "from_its_centre_to_the_untouched_film's_nearest_atom_Å": 1.83, "film's_largest_move_Å": "O 0.88", "film's_strain_energy_eV": 0.71, "film's_bonds_changed": "none", "film's_atoms_within_4_Å_of_that_centre": "O 1.24 -1.79 -1.39; O 0.23 1.89 1.83; O -1.00 2.23 -1.44; O -0.19 -0.54 2.78; O -2.42 1.40 0.70; O -0.90 -0.79 -2.73; Si 0.71 -1.10 -2.73; P -0.28 1.02 2.86; Si -2.44 1.80 -0.89; O -2.36 -1.97 -1.00; O -0.49 -2.82 1.57; P -2.33 -0.99 -2.08; O 1.50 0.28 -2.92; O -2.84 0.45 -1.70; O 3.08 -1.27 0.46; Si 2.43 -2.38 -0.52; Si -1.07 -1.95 2.79; O -1.84 1.23 3.13"}}, "barrier_to_diffusion_eV": {"r²SCAN+rVV10": 1.57, "rev-vdW-DF2": 1.58, "PBE0-D3(BJ)": 1.67, "r²SCAN": 1.62}, "the_step_across_that_top_in_r²SCAN+rVV10": {"gas's_move_Å": 4.0, "film's_largest_move_Å": 0.7, "smallest_ring_found_that_the_gas_passes_through": "Si₅P₃O₈", "larger_ring_found_around_the_gas_at_the_top": "Si₇P₂O₉", "top_above_the_minima_on_its_two_sides,_at_the_relaxations'_settings_eV": [0.24, 1.13]}}, "cell 2": {"search": "The potential tried 73 windows and relaxed 14 hops among 17 sites, in 10,762 force calls. The path repeats after 11.4 Å. DFT was run at 1 of its 4 tops, and at 2 of rival paths.", "highest_top": {"energy_above_the_free_gas_eV": {"r²SCAN+rVV10": 1.0, "rev-vdW-DF2": 1.15, "PBE0-D3(BJ)": 1.06, "r²SCAN": 1.23}, "r²SCAN+rVV10": {"it_is": "a converged saddle", "zero-point_energy_above_the_free_gas's_eV": 0.02, "gas's_wavenumbers_per_cm": [130, 230], "nearest_contacts_Å": "Ar···O 2.59, Ar···O 2.63, Ar···O 2.82, Ar···O 3.07, Ar···O 3.12, Ar···O 3.23", "gas's_Bader_charge": 0.0, "from_its_centre_to_the_untouched_film's_nearest_atom_Å": 2.11, "film's_largest_move_Å": "O 0.64", "film's_strain_energy_eV": 0.55, "film's_bonds_changed": "none", "film's_atoms_within_4_Å_of_that_centre": "O 1.50 -2.09 0.19; O -0.62 2.21 -1.29; O -1.87 -1.03 1.84; O -2.15 1.54 1.56; O 0.02 2.81 1.36; O -0.35 0.24 -3.20; Si 1.22 -2.57 1.70; Si -0.15 3.31 -0.18; O 1.37 -1.35 2.74; Si -2.94 0.15 1.64; Si -0.52 1.84 -2.85; Si -1.05 2.30 2.48; Si 2.54 -2.38 -1.00; O -0.28 -3.15 1.81; O 3.39 -1.02 -1.33; Si -1.75 -2.61 2.12; O -0.41 1.29 3.59; O -3.87 -0.20 0.35"}}, "barrier_to_diffusion_eV": {"r²SCAN+rVV10": 1.27, "rev-vdW-DF2": 1.41, "PBE0-D3(BJ)": 1.31, "r²SCAN": 1.32}, "the_step_across_that_top_in_r²SCAN+rVV10": {"gas's_move_Å": 6.9, "film's_largest_move_Å": 0.1, "smallest_ring_found_that_the_gas_passes_through": "Si₁₀PO₁₁", "larger_ring_found_around_the_gas_at_the_top": "Si₁₁PO₁₂", "top_above_the_minima_on_its_two_sides,_at_the_relaxations'_settings_eV": [1.23, 1.32]}}, "cell 3": {"search": "The potential tried 74 windows and relaxed 35 hops among 20 sites, in 23,721 force calls. The path repeats after 11.5 Å. DFT was run at 1 of its 5 tops, and at 2 of rival paths.", "highest_top": {"energy_above_the_free_gas_eV": {"r²SCAN+rVV10": 1.47, "rev-vdW-DF2": 1.62, "PBE0-D3(BJ)": 1.56, "r²SCAN": 1.72}, "r²SCAN+rVV10": {"it_is": "a converged saddle", "zero-point_energy_above_the_free_gas's_eV": 0.02, "gas's_wavenumbers_per_cm": [170, 210], "nearest_contacts_Å": "Ar···O 2.63, Ar···O 2.75, Ar···O 2.81, Ar···O 2.82, Ar···O 2.89, Ar···O 3.05", "gas's_Bader_charge": -0.01, "from_its_centre_to_the_untouched_film's_nearest_atom_Å": 1.56, "film's_largest_move_Å": "O 1.23", "film's_strain_energy_eV": 1.02, "film's_bonds_changed": "none", "film's_atoms_within_4_Å_of_that_centre": "O -0.79 -2.10 -1.36; O -0.03 2.40 -1.35; O -1.64 -1.05 2.03; O 0.77 2.46 1.14; O 0.88 -0.74 2.65; O 2.70 0.53 1.31; O 0.86 -0.71 -2.84; Si -0.14 3.21 0.03; Si -0.63 -0.48 3.12; P 0.13 -2.06 -2.48; O 2.61 0.94 -1.73; Si 2.34 2.11 1.23; Si 2.45 -0.40 2.62; O -0.91 1.08 3.34; Si 1.88 0.52 -3.14; O -1.68 3.29 0.51; Si -2.46 -2.33 1.54; O -3.21 -1.92 0.20; Si -0.27 2.47 -2.92"}}, "barrier_to_diffusion_eV": {"r²SCAN+rVV10": 1.77, "rev-vdW-DF2": 1.89, "PBE0-D3(BJ)": 1.81, "r²SCAN": 1.8}, "the_step_across_that_top_in_r²SCAN+rVV10": {"gas's_move_Å": 3.8, "film's_largest_move_Å": 1.6, "smallest_ring_found_that_the_gas_passes_through": "Si₉PO₁₀", "top_above_the_minima_on_its_two_sides,_at_the_relaxations'_settings_eV": [0.7, 1.23]}}, "cell 4": {"search": "The potential tried 71 windows and relaxed 8 hops among 14 sites, in 8,055 force calls. The path repeats after 11.9 Å. DFT was run at 1 of its 2 tops, and at 0 of rival paths.", "highest_top": {"energy_above_the_free_gas_eV": {"r²SCAN+rVV10": 1.03, "rev-vdW-DF2": 1.2, "PBE0-D3(BJ)": 1.08, "r²SCAN": 1.27}, "r²SCAN+rVV10": {"it_is": "a converged saddle", "zero-point_energy_above_the_free_gas's_eV": 0.02, "gas's_wavenumbers_per_cm": [140, 240], "nearest_contacts_Å": "Ar···O 2.70, Ar···O 2.72, Ar···O 2.78, Ar···Si 2.84, Ar···O 2.84, Ar···O 2.90", "gas's_Bader_charge": 0.0, "from_its_centre_to_the_untouched_film's_nearest_atom_Å": 2.23, "film's_largest_move_Å": "O 0.67", "film's_strain_energy_eV": 0.57, "film's_bonds_changed": "none", "film's_atoms_within_4_Å_of_that_centre": "O 0.28 -1.78 2.00; O 2.16 0.23 1.64; O -1.00 -0.53 -2.54; Si -1.35 1.02 -2.28; O -2.36 1.19 -1.03; O 0.04 1.83 -2.24; O 2.15 1.97 -0.24; O -2.85 -0.36 1.12; Si 1.80 -1.25 2.22; P 2.83 1.43 0.93; Si -3.14 1.05 0.37; O -1.07 -2.89 -1.40; Si -1.83 -1.86 -2.34; O -2.74 2.27 1.36; O 0.95 -3.69 0.08; O 2.76 -2.28 1.40; O -3.20 -1.55 -1.51; Si -0.86 -2.76 2.60; O -1.32 3.70 -0.22"}}, "barrier_to_diffusion_eV": {"r²SCAN+rVV10": 1.14, "rev-vdW-DF2": 1.2, "PBE0-D3(BJ)": 1.11, "r²SCAN": 1.15}, "the_step_across_that_top_in_r²SCAN+rVV10": {"gas's_move_Å": 6.4, "film's_largest_move_Å": 0.2, "smallest_ring_found_that_the_gas_passes_through": "Si₈O₈", "larger_ring_found_around_the_gas_at_the_top": "Si₉PO₁₀", "top_above_the_minima_on_its_two_sides,_at_the_relaxations'_settings_eV": [0.96, 1.15]}}, "cell 5": {"search": "The potential tried 71 windows and relaxed 13 hops among 25 sites, in 11,920 force calls. The path repeats after 11.6 Å. DFT was run at 1 of its 3 tops, and at 1 of rival paths.", "highest_top": {"energy_above_the_free_gas_eV": {"r²SCAN+rVV10": 0.96, "rev-vdW-DF2": 1.07, "PBE0-D3(BJ)": 1.03, "r²SCAN": 1.21}, "r²SCAN+rVV10": {"it_is": "a converged saddle", "zero-point_energy_above_the_free_gas's_eV": 0.02, "gas's_wavenumbers_per_cm": [160, 200], "nearest_contacts_Å": "Ar···O 2.81, Ar···O 2.83, Ar···O 2.83, Ar···O 2.90, Ar···O 2.90, Ar···O 2.94", "gas's_Bader_charge": 0.0, "from_its_centre_to_the_untouched_film's_nearest_atom_Å": 2.11, "film's_largest_move_Å": "O 1.10", "film's_strain_energy_eV": 0.71, "film's_bonds_changed": "none", "film's_atoms_within_4_Å_of_that_centre": "O 1.76 -1.09 -1.89; O -0.95 1.29 -2.33; O -1.35 1.32 2.11; O -1.18 2.64 -0.23; O 1.96 -2.07 0.53; O -0.58 -1.29 2.58; Si 1.57 -2.41 -0.98; O 0.08 -2.98 -1.06; Si -0.71 0.21 3.13; Si -1.32 2.75 1.37; P -1.56 2.45 -1.73; O 0.79 0.70 3.47; O -2.35 -2.22 -1.76; O 3.32 1.06 -1.42; Si 2.91 -0.12 -2.47; Si 2.53 -2.18 2.02; O 2.84 -0.71 2.60; Si -1.42 -3.48 -1.33"}}, "barrier_to_diffusion_eV": {"r²SCAN+rVV10": 1.2, "rev-vdW-DF2": 1.27, "PBE0-D3(BJ)": 1.21, "r²SCAN": 1.24}, "the_step_across_that_top_in_r²SCAN+rVV10": {"gas's_move_Å": 5.5, "film's_largest_move_Å": 0.4, "smallest_ring_found_that_the_gas_passes_through": "Si₇P₂O₉", "larger_ring_found_around_the_gas_at_the_top": "Si₈P₂O₁₀", "top_above_the_minima_on_its_two_sides,_at_the_relaxations'_settings_eV": [0.96, 1.23]}}}, "run_times": ["r²SCAN+rVV10 relaxation and vibrations of the free gas, in VASP (1 atoms): 98 s on 16 vCPUs (Intel Xeon).", "single points in r²SCAN+rVV10, then rev-vdW-DF2, then r²SCAN, then PBE0-D3(BJ), in VASP, 16 runs (1 to 111 atoms): 177 to 1,755 s each on 16 vCPUs (AMD EPYC, Intel Xeon).", "r²SCAN+rVV10 relaxation of the film alone, in VASP, 10 runs (110 atoms): 235 to 1,165 s each on 16 vCPUs (AMD EPYC, Intel Xeon).", "the search for sites and paths with the learned potential PET-MAD-S 1.6, 5 runs (111 atoms): 981 to 4,515 s each on 16 vCPUs (AMD EPYC, Intel Xeon).", "r²SCAN+rVV10 relaxation of the gas at a site, in VASP, 16 runs (111 atoms): 156 to 609 s each on 16 vCPUs (AMD EPYC, Intel Xeon).", "r²SCAN+rVV10 search for the saddle at a top, in VASP, 14 runs (111 atoms): 382 to 1,297 s each on 16 vCPUs (AMD EPYC, Intel Xeon).", "r²SCAN+rVV10 relaxations from both sides of the highest top, in VASP, 5 runs (111 atoms): 941 to 1,874 s each on 16 vCPUs (AMD EPYC, Intel Xeon).", "single points in r²SCAN+rVV10, in VASP, 10 runs (110 atoms): 276 to 455 s each on 16 vCPUs (AMD EPYC).", "r²SCAN+rVV10 vibrations of the gas in the held film, in VASP, 10 runs (111 atoms): 368 to 774 s each on 16 vCPUs (AMD EPYC)."]}